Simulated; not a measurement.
{"formula": "Pu2Pt2In", "space_group": "P4/mbm", "property": "surface energy and work function", "of": {"face": "(1 1 0)", "terminations": ["2 In, with Pu at 0.83 Å beneath it as cut", "Pu, with Pt at 0.47 Å beneath it as cut"]}, "method": {"name": "r²SCAN on a slab", "program": "dft", "known_error": "In our r²SCAN tests on four faces of Fe and Ni, work functions were 0.25 to 1.0 eV too low, and Fe's mean surface energy matched measurement; other magnets' are untested."}, "notes": ["Its f electrons can settle in other orbitals than the crystal's, which isn't checked directly. In our tests that moved a metal's surface energy by about 0.1 J/m², and made an oxide's far too high.", "The surface stress is rough: in our test on one face of a metal, it went from 0.8 to 1.9 N/m with the mesh and the thickness.", "The moments are sizes, for each element's outermost atoms, however deep those lie. Each is within a sphere whose radius is about 0.4 of its atom's shortest bond, so a change in that bond at the face changes the value by that alone.", "The cut breaks 19.2 Pu–In (3.43 to 3.44 Å), 9.6 Pt–In (3.02 to 3.03 Å) and 9.6 Pu–Pt (2.87 Å) bonds per nm², for the two new faces together.", "The slab's two sides differ, so its energy and stress are their means, and any pair of numbers is in the order of the terminations.", "The slab is bare and stoichiometric. A learned potential (PET-OMat) chose its cut and starting positions, from which r²SCAN relaxed it, with its middle held. A reconstruction may have been missed, and no other thickness was tried.", "The values leave out spin–orbit coupling.", "The remaining notes are on the crystal's structure and ground state.", "A partly filled 5f shell has several states in r²SCAN, and a calculation can end in one that is up to 0.1 eV per atom above the lowest, with another gap and another ranking of the magnetic orders. In our tests, r²SCAN's volumes for metals with moments on plutonium ran from 6% too small to 10% too large.", "The ground state's moments on plutonium are the spins alone, without the orbital moments that spin–orbit coupling brings. The real moments on plutonium, and their order, may be quite different, and in many such metals they vanish.", "DFT can miss strong correlation in the 5f bands of plutonium, so the real states at the Fermi level may be quite different.", "r²SCAN can give a metal moments that are too large, or that the real one lacks, and can choose the wrong order."], "caution": "Some of these results are doubtful; see the notes after them.", "values": {"mean_surface_energy_J_per_m2": 1.3, "work_function_eV": [3.95, 2.94], "mean_tensile_surface_stress_averaged_over_directions_N_per_m": 0.9, "outer_atoms_move_out_from_slab_middle_A": [{"In": -0.15}, {"Pu": -0.22}], "moment_within_spheres_of_topmost_atoms_μB": [{"Pu": 5.01}, {"Pu": 5.05}], "their_moment_within_spheres_in_the_crystal_μB": [{"Pu": 4.8}, {"Pu": 4.8}]}, "structure": {"cell": {"a": 7.718, "c": 3.827}, "sites": [["Pu", "4g", 0.1737, 0.6737, 0], ["Pt", "4h", 0.3697, 0.8697, 0.5], ["In", "2b", 0, 0, 0.5]], "relaxed_in": "r²SCAN", "starting_structure": "a calculated one from the Materials Project", "slab": {"atoms": 40, "thickness_A": 10.9, "surface_cell": {"a": 7.65, "b": 10.91, "gamma": 90.0}}}, "ground_state": {"method": "r²SCAN", "program": "dft", "energy_above_hull_meV_per_atom": 1, "magnetic_order": "antiferromagnetic"}, "notes_on_the_results": {"notes": ["The slab was started in the crystal's magnetic order, and no other was tried, but the spins of some Pu atoms near a face turned over.", "The final run, on a finer mesh than the relaxation's, leaves forces of up to 0.16 eV/Å, so the moves are rough.", "Another cut of this face gives 1.24 J/m², as the mean of its two sides.", "Another cut of this face gives 1.33 J/m².", "The remaining notes are on the crystal's structure and ground state.", "In its magnetic order, a distortion strains the crystal by up to 0.5% and shifts atoms by up to 0.02 Å, which is averaged out in the structure that is given.", "Spin–orbit coupling takes the ground state's density of states at the Fermi level from 1.02 to 1.67 per eV per atom. So large a change may come from a sharp peak, and is then unreliable."]}, "run_times": {"this_property": ["The learned potential PET-OMat, first guess at the structure, which DFT may not use (20 atoms): 10 s on 4 vCPUs (Intel Xeon).", "The learned potential PET-OMat, screening and relaxations of candidate slabs, 3 runs (at most 96 atoms): from 41 s (1 face) to 3.1 min (9 faces) on 16 vCPUs, summing to 5.3 min.", "r²SCAN relaxation in a fixed cell (40 atoms, 20 k-points, spin-polarised, cell with vacuum, 6 steps): 3.3 h on 16 vCPUs (Intel Xeon).", "r²SCAN relaxation in a fixed cell, 4 runs (spin-polarised, cell with vacuum): from 61 min (80 atoms, 15 k-points, 5 steps) to 3.8 h (40 atoms, 20 k-points, 4 steps) on 32 vCPUs, summing to 11 h.", "r²SCAN single point, 3 runs (spin-polarised): from 13 min (20 atoms, 480 k-points) to 1.9 h (40 atoms, 40 k-points, cell with vacuum) on 16 vCPUs (Intel Xeon), summing to 2.3 h.", "r²SCAN single point, 3 runs (40 atoms, 40 k-points, spin-polarised, cell with vacuum): 1.9 to 2.5 h each on 32 vCPUs (Intel Xeon), summing to 6.5 h.", "r²SCAN relaxation in a fixed cell, with its SCF unconverged, 4 runs (40 atoms, spin-polarised, cell with vacuum): from 59 min (20 k-points) to 2.6 h (20 k-points, 3 steps) on 16 vCPUs (Intel Xeon), summing to 5.7 h.", "r²SCAN relaxation in a fixed cell, unfinished (40 atoms, 25 k-points, spin-polarised, cell with vacuum): 5.0 h on 32 vCPUs (Intel Xeon).", "r²SCAN single point, with its SCF unconverged, 2 runs (80 atoms, 32 k-points, spin-polarised, cell with vacuum): 84 min to 2.9 h each on 32 vCPUs (Intel Xeon).", "r²SCAN single point, with its SCF unconverged, 3 runs (40 atoms, 40 k-points, spin-polarised, cell with vacuum): 87 min to 3.0 h each on 16 vCPUs (Intel Xeon), summing to 6.4 h.", "r²SCAN single point, out of memory (80 atoms, 32 k-points, spin-polarised, cell with vacuum): 4 s on 32 vCPUs (Intel Xeon).", "Together these used 1153 vCPU-hours.", "These runs were for 6 cuts of its faces together."]}}